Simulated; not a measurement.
{"formula": "Cs2LiCuCl6", "space_group": "I4/mmm", "property": "effective masses", "method": {"name": "r²SCAN+rVV10 without spin–orbit coupling or phonons, as the bare bands' conductivity masses, averaged over each edge's carriers at 300 K", "program": "The DFT code and BoltzTraP2 26.3.1"}, "notes": ["A carrier's mass is the harmonic mean over directions.", "The distance to the next band is the least at one k-point, among the states within 0.1 eV of the edge.", "Spin–orbit coupling splits a degenerate valence top, and can make the holes' density-of-states mass lighter.", "Coordinates of k are in the reciprocal axes of the conventional cell."], "caution": "Some of these results are doubtful; see the notes after them.", "structure": {"cell": {"a": 7.049, "c": 10.522}, "sites": [["Cs", "4d", 0, 0.5, 0.25], ["Li", "2a", 0, 0, 0], ["Cu", "2b", 0, 0, 0.5], ["Cl", "4e", 0, 0, 0.2144], ["Cl", "8h", 0.2802, 0.2802, 0]], "relaxed_in": "r²SCAN+rVV10", "starting_structure": "a calculated one, made by putting other elements into a structure from the Materials Project or the Crystallography Open Database and relaxing it with the learned potential PET-OMat"}, "values": {"electron_mass_mₑ": 6.4, "electron_masses_by_direction_mₑ": {"in the ab plane": 5.0, "along c": 14}, "electron_density_of_states_mass_mₑ": 7.2, "effective_density_of_conduction_states_at_300_K_per_cm3": 4.9e+20, "conduction_bottom_at": "zone-boundary point k = (0.5, 0.5, 0.5)", "distance_to_the_next_conduction_band_eV": "over 5", "hole_mass_mₑ": 2.7, "hole_masses_by_direction_mₑ": {"in the ab plane": 3.7, "along c": 1.8}, "hole_density_of_states_mass_mₑ": 5.0, "effective_density_of_valence_states_at_300_K_per_cm3": 2.8e+20, "valence_top_at": "Γ", "distance_to_the_next_valence_band_eV": 0.0}, "ground_state": {"method": "r²SCAN+rVV10", "program": "dft", "energy_above_hull_meV_per_atom": 24, "magnetic_order": "none"}, "notes_on_the_results": {"notes": ["Electrons, whose edge lies at the zone-boundary point k = (0.5, 0.5, 0.5): 5.00 mₑ in the ab plane and 14.5 along c, with a harmonic mean of 6.39. Their density-of-states mass, with all bands and valleys, is 7.24 mₑ. At the edge's own wavevector, the next band lies 7.08 eV higher. Among the states within 0.1 eV of the edge, that vertical distance falls to about 5.98 eV.", "Two bands meet at the valence top, to within 5 meV.", "The gap of these bands, 0.67 eV, is well under HSE06's with spin–orbit coupling, 1.38, but HSE06 can overstate the gaps of such compounds, so either may be the nearer.", "The remaining notes are on the crystal's structure and ground state.", "At its size, the gap in r²SCAN+rVV10 is typically 20 to 40% too narrow, by our tests, and can be under half the real one."], "on_the_method": {"known_error": "We have no test on bands as narrow as its electrons', whose masses depend strongly on the functional, and whose real carriers often hop as small polarons."}}, "run_times": {"this_property": ["r²SCAN+rVV10 single point with band energies (10 atoms, 5×5×5 k-mesh, bands at 27 k-points): 21 s on 4 vCPUs (Intel Xeon).", "r²SCAN+rVV10 single point with band energies, 4 runs (10 atoms, 5×5×5 k-mesh): from 8 s (bands at 65 k-points) to 16 s (bands at 320 k-points) on 16 vCPUs (Intel Xeon), summing to 50 s.", "BoltzTraP2, band interpolation and Boltzmann transport (10 atoms, 8 bands, 218 irreducible k-points): 8 s on 4 vCPUs (AMD EPYC).", "Together these used 15 vCPU-minutes."]}}